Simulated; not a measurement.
{"step": "H2* + O* → OH* + H*", "face": "tetragonal WSi₂(112)", "about": "Part of a network of reactions for the thermal atomic layer deposition of WSi2 on itself. The slab was cut from the crystal at rev-vdW-DF2's lattice (a = 3.226, c = 7.858 Å), and is 8.4 Å thick, with its lowest 57% of atoms held and Si outermost. In rev-vdW-DF2 it had the lowest surface energy of 19 endings of 9 low-index faces that aren't polar, each in its smallest cell, at chemical potentials midway between those of the film's equilibria with its two neighbouring solids. In rev-vdW-DF2's tests of this slab with Cl, CO and an adatom, a finer k-mesh than the energies' moved an energy of adsorption by up to 0.005 eV (0.3%), a wider cell (where the site was the same) by 0.04 eV (2.4%), and more held layers by 0.09 eV (5.5%), where the percentages are of those energies' mean size. Its outer atoms shift off their symmetric places, in patterns that lie within 0.02 eV a cell of one another. The film is taken to be this form of the crystal, though it may grow in another, or be amorphous.", "method": "Plane-wave PAW DFT in our DFT code. rev-vdW-DF2 made the structures and vibrations, from starts that learned potentials proposed, and r²SCAN+rVV10, optB88-vdW and RPBE are single points on those structures. optB88-vdW is close kin to rev-vdW-DF2, so their agreement shows little, and RPBE has no dispersion, so it binds large fragments too weakly. A star marks what is adsorbed. Each fragment is alone in its cell on a clean face, where a film that grows is crowded and rough. Energies are electronic, with no zero-point energy unless they say so. The slab is W24Si60, with its lowest 48 atoms held, in a cell of 1.24 nm² by 25 Å, with a dipole correction. Its k-mesh is 2×2 shifted for structures and 3×3 for energies, which are extrapolated from a Gaussian smearing of 0.2 eV. Each energy had a search for lower electronic states. rev-vdW-DF2's also tested for a magnet, and the other methods have spin only where it found one. Wavenumbers are with the slab held still, so by the reduced mass the stretch of a bond to one of its atoms is too low, by up to about half where that atom is much the lighter. Reactants and products are each at their lowest found, and apart, from runs that aren't among those timed here. For a metal complex that any cycle doses, a whole silane, H2, O2, O3 and N2O, that is only among the forms in which it lands from the gas. Atoms count as bonded within 1.22 times the sum of their covalent radii plus 0.1 Å, and hollows of different stacking aren't told apart.", "search": "The learned potential PET-MAD began 18 scans and 40 guesses with the bonds half made, and refined the lowest, which it also tried at 24 other places. Another learned potential climbed from 32 copies of the lowest tops. DFT tried 2 of the lowest paths, and a lower one may exist. Moves between sites and conformers are taken to be faster than the step. One calculator jumped between all these structures, which is the likely cause of any warning on its trajectory's energy.", "known_errors": ["Against 15 barriers of small molecules on Ru, Rh, Ir and NiAl, derived from measurements (three are those of functionals that match molecular beams, one of them RPBE), the mean absolute error was 0.41 eV (46% of the mean size) in rev-vdW-DF2, 0.50 (55%) in r²SCAN+rVV10, 0.35 (39%) in optB88-vdW and 0.16 (18%) in RPBE. On average rev-vdW-DF2 put the 7 from the gas 0.56 eV (77%) too low, the 5 splittings on the surface 0.29 eV (31%) too low and the 3 recombinations 0.28 eV (22%) too high. In rev-vdW-DF2, 29 differences between them of over 0.2 eV (0.87 on average) were 58% off, and 86% had the right sign. So rev-vdW-DF2 missed our pass mark (0.2 eV and 25%, with differences under 50% off and 85% right in sign). RPBE met it. Trends between faces are barely tested. No measured case had a halogen, a precursor or a large ligand, or was on Mo or a silicide.", "A random 162 steps were searched again on PET-MAD alone, about three times as hard and from another seed. In rev-vdW-DF2 its top was over 0.1 eV lower (about 14% of a typical barrier) in 24, and that much higher in 11. Only 10 of the lower ones were converged saddles that lead to the products, and those were at most 0.5 eV lower.", "As a test of the program alone, VASP made r²SCAN+rVV10 single points on the same structures for 1099 steps of smaller fragments without spin. Its barriers differed from our DFT code's by a mean 0.004 eV (0.6% of their mean size), and by at most 0.03."], "outcome": "The top is a saddle that was converged on DFT's forces, with a negative curvature along its mode. DFT relaxations from its two sides gave the structures before and after it. Those could stop at 0.05 eV/Å, so either may be a shelf and no true minimum.", "top_above_the_reactants_eV": {"rev-vdW-DF2": 0.72, "r²SCAN+rVV10": 0.71, "optB88-vdW": 0.81, "RPBE": 0.83, "range": "0.12 eV, 16% of their mean size (0.10 eV without RPBE)"}, "reaction_energy_eV": {"rev-vdW-DF2": -0.95, "r²SCAN+rVV10": -1.1, "optB88-vdW": -0.89, "RPBE": -1.13, "range": "0.24 eV, 24% of their mean size (0.21 eV without RPBE)", "signs": "agree"}, "rates": {"about": "By transition-state theory, at kT/h over the highest in free energy of the top and the two sides, with no tunnelling, diffusion or count of equivalent paths. Where two fragments meet, a constant is per site, and is to be multiplied by both coverages. The adsorbate's atoms vibrate harmonically on a rigid slab, with imaginary modes and those under 50 cm⁻¹ raised to that, which understates the entropy of what is loosely bound.", "°C": [200, 300, 400], "forward": {"rev-vdW-DF2_zero_point_change_to_the_top_eV": 0.04, "rev-vdW-DF2_prefactor_over_the_top_at_300_°C_per_s": "8.4e+09", "log10_rate_constant_per_s": {"rev-vdW-DF2": [2.0, 3.2, 4.1], "r²SCAN+rVV10": [2.1, 3.3, 4.2], "optB88-vdW": [1.1, 2.5, 3.5], "RPBE": [0.9, 2.3, 3.3], "range": [1.2, 1.0, 0.9], "range_without_RPBE": [1.0, 0.8, 0.7]}}, "backward": {"rev-vdW-DF2_zero_point_change_to_the_top_eV": -0.13, "rev-vdW-DF2_prefactor_over_the_top_at_300_°C_per_s": "2.0e+12", "log10_rate_constant_per_s": {"rev-vdW-DF2": [-4.1, -1.3, 0.8], "r²SCAN+rVV10": [-5.6, -2.4, -0.3], "optB88-vdW": [-4.3, -1.4, 0.6], "RPBE": [-7.2, -3.8, -1.4], "range": [3.1, 2.5, 2.2], "range_without_RPBE": [1.5, 1.1, 1.1]}}}, "in_rev-vdW-DF2": {"apart": {"H2*": "no bond to the slab", "O*": "O to 2 Si", "H*": "H to 1 Si", "OH*": "O to 1 Si"}, "along_the_path": {"before": {"eV_against_the_top_on_the_structures_mesh": -0.73, "parting_H1–H2_Å": 0.75, "forming_H1–O3_Å": 2.84, "bonded": "O to 2 Si"}, "top": {"eV_against_the_top_on_the_structures_mesh": 0.0, "parting_H1–H2_Å": 0.95, "forming_H1–O3_Å": 1.34, "bonded": "H to 1 Si; O to 2 Si"}, "after": {"eV_against_the_top_on_the_structures_mesh": -0.81, "parting_H1–H2_Å": 2.73, "forming_H1–O3_Å": 0.99, "bonded": "H to 1 Si; O to 2 Si"}}, "at_the_top": {"bonds_to_the_slab_Å": {"H2–Si(s)": [1.77], "O3–Si(s)": [1.75, 1.82]}, "own_bonds_Å": {"H1–H2": 0.95}, "bader_charge_e": -1.56, "bader_charges_e": {"H1": 0.36, "H2": -0.4, "O3": -1.52}, "work_function_eV": {"clean": 4.63, "with_it": 4.45}, "largest_move_of_a_slab_atom_Å": 0.5, "wavenumbers_cm-1": "1041i 213 357 517 549 922 1088 1336 1674", "structure_Å": "H1 0.00 0.00 1.37; H2 -0.63 0.69 1.55; O3 0.59 -1.09 0.84; Si(s) -1.21 1.31 0.00; Si(s) -0.53 -1.63 -0.39; Si(s) 2.01 -1.89 0.02"}}, "doubts": ["Some of these results are doubtful; see the notes after them."], "notes_on_the_results": {"doubts": ["O* moves distant atoms of the slab by up to 0.49 Å, so its energy may include a change of the face itself.", "The top moves distant atoms of the slab by up to 0.48 Å, so its energy may include a change of the face itself."]}, "run_times": ["a search for a fragment's poses with the learned potential PET-MAD (86 atoms): 230 s on 16 vCPUs (AMD EPYC).", "a search for a step's saddles with the learned potential PET-MAD (87 atoms): 1,419 s on 16 vCPUs (AMD EPYC).", "rev-vdW-DF2 search for a saddle and its ends in our DFT code, with the learned potential PET-MAD choosing the steps (87 atoms): 512 s on 16 vCPUs (AMD EPYC).", "rev-vdW-DF2 relaxation of a slab in our DFT code (84 atoms): 26 s on 16 vCPUs (AMD EPYC).", "rev-vdW-DF2 single point on a slab in our DFT code, with a search for lower electronic states, 3 runs (84 to 87 atoms): 16 to 228 s each on 16 vCPUs (AMD EPYC).", "r²SCAN+rVV10 single point on a slab in our DFT code, with a search for lower electronic states, 2 runs (84 to 87 atoms): 82 to 106 s each on 16 vCPUs (AMD EPYC).", "optB88-vdW single point on a slab in our DFT code, with a search for lower electronic states, 2 runs (84 to 87 atoms): 29 to 40 s each on 16 vCPUs (AMD EPYC).", "RPBE single point on a slab in our DFT code, with a search for lower electronic states, 2 runs (84 to 87 atoms): 19 to 31 s each on 16 vCPUs (AMD EPYC).", "searches for saddles and their ends with a learned potential, and not DFT (87 atoms): 15 s on one shared H100.", "rev-vdW-DF2 force constants of an adsorbate by finite differences in our DFT code (87 atoms): 354 s on 16 vCPUs (AMD EPYC)."]}